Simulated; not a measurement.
{"formula": "CaMg3GeN4", "space_group": "Cm", "property": "point defect", "of": {"defect": "Mg vacancy", "site": ["Mg", "2a", 0.7895, 0, 0.152]}, "method": {"name": "r²SCAN supercell at one k-point, searched from several starting structures in PBEsol, corrected for its size, and set against HSE06's band edges", "program": "VASP 6.6.1, with our DFT code for the band edges and the permittivity, and pydefect 0.10.1 for the correction", "known_error": "This sort of defect wasn't checked systematically, but donors' levels deeper than 0.1 eV were 0.4 eV from measured ones on average, and anion vacancies' 0.6 eV, and localised holes were up to 0.8 eV too deep; formation energies were 0.5 eV off for Schottky and Frenkel pairs, nearly all in halides, and a like calculation of neutral oxygen vacancies was 0.8 eV off."}, "notes": ["At a charge of 0 or above, the vacancy's holes can bond the anions around it in many ways. So further starting structures brought those anions together, or moved one towards the empty site. The most promising new structures, if any, were also relaxed in r²SCAN, and count where it finds them clearly lower. A still lower one isn't ruled out.", "Only the nearest neighbours are listed, so longer bonds may be left out.", "The remaining notes are on the crystal's structure and ground state.", "The gap in r²SCAN is typically 20 to 30% too narrow, by our tests."], "caution": "Some of these results are doubtful; see the notes after them.", "values": {"host_band_gap_eV": 2.32, "stable_charges": null, "transition_levels": [{"charges": "0/-1", "above_valence_band_eV": null, "below_conduction_band_eV": null}, {"charges": "-1/-2", "above_valence_band_eV": 1.14, "below_conduction_band_eV": 1.19, "kind": "hole localised at the defect"}], "formation_energy_with_fermi_level_at_valence_band_top_eV": {"+2": 3.71, "0": null, "-1": 5.22, "-2": 6.36}, "formation_energy_with_fermi_level_in_mid_gap_eV": 4.04, "growth_for_these_energies": {"chemical_potentials_from_elements_at_0_K_eV": {"Mg": -1.26}, "in_equilibrium_with": ["the phases into which the crystal would decompose, in its place", "solid Mg₃N₂ from the Materials Project", "solid Ca₄GeN₄ from the Materials Project", "solid MgGeN₂ from the Materials Project", "solid Ca₃GeN₃ from OQMD"]}, "unpaired_electrons": {"-1": 1, "-2": 0}, "capture_of_a_carrier": {"charge_before": -1, "captures": "electron", "zero_phonon_line_eV": 1.18, "relaxation_energy_eV": 0.52, "mean_phonon_energy_meV": 57, "huang_rhys_factor": 9.0, "classical_barrier_to_nonradiative_capture_eV": 0.22, "emission_peak_if_radiative_eV": 0.67, "emission_width_at_300_K_eV": 0.45}}, "structure": {"cell": {"a": 11.378, "b": 3.296, "c": 8.249, "beta": 131.99}, "sites": [["Ca", "2a", 0, 0, 0], ["Mg", "2a", 0.1413, 0, 0.7886], ["Mg", "2a", 0.3381, 0, 0.5367], ["Mg", "2a", 0.7895, 0, 0.152], ["Ge", "2a", 0.5856, 0, 0.3785], ["N", "2a", 0.1395, 0, 0.5378], ["N", "2a", 0.3815, 0, 0.1127], ["N", "2a", 0.5566, 0, 0.8377], ["N", "2a", 0.7257, 0, 0.333]], "relaxed_in": "r²SCAN", "starting_structure": "a calculated one, made by putting other elements into a structure from the Materials Project or the Crystallography Open Database and relaxing it with the learned potential PET-OMat"}, "ground_state": {"method": "r²SCAN", "program": "our DFT code", "energy_above_hull_meV_per_atom": 47, "magnetic_order": "none"}, "notes_on_the_results": {"notes": ["Charges from +2 to −2 were calculated, in a supercell of 72 atoms whose images lie 10.6 Å apart. There, at one mean-value k-point, away from Γ, VASP relaxed 27 defect structures with PBEsol, and then, with r²SCAN, the best at each charge that the defect held. A relaxation stops, often at its first step in the second functional, once it is predicted to gain under 4 meV more in the first or 8 meV in the second, and that gain is counted. One that runs out of steps may have up to 50 meV left. The size correction (after Kumagai and Oba) uses a static permittivity of 10.5 to 15.8 by axis. Of three sites it is on the one that is lowest at a charge of −2, by 0.11 and 0.48 eV in PBEsol. Its other charges were started only there, and on another site its levels may differ.", "Aligned by the mean electrostatic potential, HSE06's valence-band top lies 0.59 eV below r²SCAN's, and its conduction-band bottom 0.12 eV above r²SCAN's, whose gap is 1.62 eV with the supercell's settings. Unless it is said below, a deep level stays put while those edges move, so its depth changes by that edge's shift.", "The level (0/−1) isn't given: a further hole may well be held like the one before it, but this method can't show how deeply. At the level (−1/−2) the hole is localised on a single N (one with 2 Ca and 3 Mg neighbours). Its energy is taken from the orbital that it empties, in the distorted cell with that orbital filled, since r²SCAN would spread it out, and moves with the valence-band top from r²SCAN to HSE06.", "At a charge of −2, its 4 nearest N (at first 2.05 to 2.13 Å away) move about 0.2 Å outwards. At a charge of +2, one N atom nearby moves 2.2 Å, into the empty site, and then has 1 N at 1.20 Å. At a charge of −1 the defect has the localised hole. 47% of its orbital is on one N, with 29% in all on two more N nearby. The first N's 3 bonds to Mg, of 1.95 to 2.04 Å, lengthen by 0.04 Å, and its 2 bonds to Ca, of 2.36 Å, lengthen by 0.09 Å.", "By these energies the crystal can't form from N₂ at 1000 K and 1 bar (−1.03 eV for N), so, of the growths that its competing phases allow, the one that needs the least of that gas is taken, whether or not it is the best. These energies put the crystal 23 meV per atom above its competing phases of other formulas, which is within the functional's error, so it is taken as level with them, which narrows the chemical potentials' range or fixes them.", "At a charge of −1 the defect can capture an electron from the conduction-band bottom, which frees 1.18 eV. The atoms then move, by 1.2 amu^½ Å in mass-weighted distance, and give 0.52 eV to phonons, so the emission peaks at 0.67 eV. Of that relaxation, 0.24 eV is the correction for the cell's size, mostly for the ions' polarisation beyond it. The motion and its forces are only those within the cell. By the forces that set off that motion, the phonons' mean energy is 57 meV, and so the Huang–Rhys factor is 9.0. That makes the band 0.40 eV wide at half its height in the cold, and 0.45 eV at 300 K. The two states' parabolas cross 0.22 eV up, which is the classical barrier to capture without light. Any error in HSE06's gap passes into these energies. Stiff modes rule the phonons' mean energy, so the Huang–Rhys factor is a lower bound. In our tests in GaN, this method's emission peaks were 0.15 to 0.9 eV too low.", "These further numbers aren't settled. By r²SCAN's own states, at +2, +1, 0, −1 and −2, without the trapped one, (0/−1) lies 0.68 eV inside the valence band, and (+2/−1) lies 0.51 eV above the valence-band top. A carrier in a wide orbital is counted from its band edge there, and moves with it from r²SCAN to HSE06. The energy of so spread a hole depends on the cell. At its one k-point, the perfect crystal's highest filled level lies 0.09 eV below the valence-band top.", "With the Fermi level at the valence-band top, Ge on Mg's site and a distant vacancy of Ge together cost 3.1 eV less, so there this vacancy may turn into such a pair. By this method a hole also traps itself in the perfect crystal, by perhaps 0.24 eV, so no more than the rest of its depth binds it to the defect. Whether a charge more positive than 0 is stable isn't known, since that turns on an energy that this method can't give.", "These numbers aren't settled, and are only for information. The charges that came out stable are +2, −1 and −2. With the Fermi level at the valence-band top, the formation energy came out at 4.72 eV at a charge of +1 and 5.13 eV or less at 0. A bound isn't a run's energy, but that of the next charge with a weakly bound carrier added. Counted from the valence-band top, the runs put the level (+2/−1) at 0.50 eV.", "The remaining notes are on the crystal's structure and ground state.", "The crystal lies 47 meV per atom above another structure of this formula, one built by analogy with a form of CaMg₃SiN₄, in space group I4_1/a."]}, "run_times": {"this_property": ["Our DFT code, r²SCAN single point (9 atoms, 81 k-points): 13 s on 4 vCPUs (Intel Xeon).", "Our DFT code, HSE06 single point with band energies (9 atoms, 81 k-points, bands at 2 k-points): 62 s on 16 vCPUs (Intel Xeon).", "Our DFT code, r²SCAN single point with band energies (9 atoms, 192 k-points, bands at 4 k-points): 18 s on 4 vCPUs (Intel Xeon).", "Our DFT code, r²SCAN DFPT Γ-point phonons, permittivity and Born charges with their ground state (9 atoms, 144 k-points, further k-points of its own for the field's response): 4.3 min on 4 vCPUs (Intel Xeon Platinum 8259CL).", "pydefect, finite-size charge corrections, 31 runs: 2 to 4 s each on 4 vCPUs, summing to 69 s.", "Its runs, timed or not, include those on the perfect crystal, and any on an element, but not those behind its hull of competing phases."]}}